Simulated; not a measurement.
{"formula": "TaVP4", "space_group": "Cm", "property": "electric field gradients and quadrupole couplings", "method": {"name": "r²SCAN", "program": "dft", "known_error": "In our tests on 74 crystals, 83 quadrupole couplings of various elements lay typically 10% from the measured ones, and within 25% four times in five, though small ones can be far off."}, "notes": ["The gradients are for atoms at rest. Vzz is the tensor's principal value of largest size. A coupling is the size of eQVzz/h, for the isotope's tabulated quadrupole moment Q (Stone, IAEA, INDC(NDS)-0833, 2021). A site's number counts its element's sites in the structure's order.", "Spin–orbit coupling is left out, which can move the gradients at and beside Ta. In our tests it moved some heavy elements' by next to nothing, and Bi's in Bi₂Se₃ by over half.", "At Ta, P1, P2, P3 and P4, a coarser mesh of k-points may change the gradient by up to a quarter, or by 0.04 × 10²¹ V/m² where it is small."], "caution": "Some of these results are doubtful; see the notes after them.", "values": {"sites": {"Ta": {"Vzz_1e21_V_per_m2": -10.3, "asymmetry": 0.84, "isotope": "181Ta", "quadrupole_coupling_size_MHz": 786, "highest_NQR_line_MHz": 156}, "V": {"Vzz_1e21_V_per_m2": 3.26, "asymmetry": 0.88, "Vzz_axis": "along b", "isotope": "51V", "quadrupole_coupling_size_MHz": 4.1, "highest_NQR_line_MHz": 0.805}, "P1": {"Vzz_1e21_V_per_m2": -7.83, "asymmetry": 0.39}, "P2": {"Vzz_1e21_V_per_m2": -6.19, "asymmetry": 0.69}, "P3": {"Vzz_1e21_V_per_m2": -2.94, "asymmetry": 0.12}, "P4": {"Vzz_1e21_V_per_m2": -2.45, "asymmetry": 0.22}}}, "structure": {"cell": {"a": 8.641, "b": 3.205, "c": 7.362, "beta": 119.24}, "sites": [["Ta", "2a", 0, 0, 0], ["V", "2a", 0.3162, 0, 0.3992], ["P", "2a", 0.0138, 0, 0.6598], ["P", "2a", 0.2891, 0, 0.7146], ["P", "2a", 0.5641, 0, 0.307], ["P", "2a", 0.7625, 0, 0.1128]], "relaxed_in": "r²SCAN", "starting_structure": "a calculated one from the Open Quantum Materials Database"}, "ground_state": {"method": "r²SCAN", "program": "dft", "energy_above_hull_meV_per_atom": 23, "magnetic_order": "none"}, "notes_on_the_results": {"notes": ["By Löwdin's projections, V's d orbitals hold 4.03 electrons, and dxy + dx²−y² − (dxz + dyz)/2 − dz² is +0.11, with z along the axis of Vzz. These counts move charge from anions to cations, so they compare only between sites with like neighbours, and to about 0.03 electron. A positive imbalance makes Vzz more positive, but uneven p orbitals, which aren't counted, often outweigh it.", "Where the asymmetry is near 1, Vzz's sign and axis say little."]}, "run_times": {"this_property": ["r²SCAN single point with electric field gradients, 2 runs (6 atoms): 16 s (2,304 k-points) and 22 s (4,800 k-points) on 16 vCPUs (AMD EPYC).", "r²SCAN single point (6 atoms, 1,080 k-points): 45 s on 4 vCPUs (Intel Xeon).", "Together these used 13 vCPU-minutes."]}}